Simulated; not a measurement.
{"formula": "SrCaFe(PO4)2", "space_group": "P-1", "property": "band gap", "method": {"name": "HSE06, without phonons or spin–orbit coupling", "program": "dft", "known_error": "In our tests on 44 magnetic insulators of 3d metals, HSE06 missed the measured gap, mostly an edge of absorption, by 0.7 eV on average, and was usually too wide."}, "notes": ["Whether the gap is direct is judged in the zone of the magnetic cell, which is twice as large as the crystal's primitive cell and folds its bands.", "Excitations within a partly filled d shell can absorb light far below this gap.", "The remaining notes are on the crystal's structure and ground state.", "r²SCAN+U can choose the wrong magnetic order, or give one to a crystal that really has none."], "caution": "The crystal's structure or ground state is in some doubt; see the notes after the results.", "values": {"band_gap_eV": 4.04, "gap_type": "direct", "least_direct_gap_eV": 4.04, "sizes_of_the_largest_moments_within_atomic_spheres_μB": {"Fe": 3.39}}, "structure": {"cell": {"a": 5.628, "b": 6.863, "c": 9.485, "alpha": 109.29, "beta": 101.3, "gamma": 98.47}, "sites": [["Sr", "2i", 0.2336, 0.1928, 0.438], ["Ca", "2i", 0.4858, 0.5826, 0.8378], ["Fe", "2i", 0.1296, 0.8405, 0.0582], ["P", "2i", 0.1164, 0.5843, 0.2813], ["P", "2i", 0.3398, 0.0362, 0.797], ["O", "2i", 0.079, 0.4166, 0.1155], ["O", "2i", 0.1104, 0.4573, 0.658], ["O", "2i", 0.128, 0.963, 0.865], ["O", "2i", 0.1589, 0.8035, 0.2702], ["O", "2i", 0.2384, 0.001, 0.628], ["O", "2i", 0.353, 0.5547, 0.3785], ["O", "2i", 0.4534, 0.0906, 0.1864], ["O", "2i", 0.4706, 0.271, 0.8999]], "relaxed_in": "r²SCAN+U (U = 2.5 eV on Fe)", "starting_structure": "a calculated one from the Materials Project"}, "ground_state": {"method": "r²SCAN+U", "program": "dft", "energy_above_hull_meV_per_atom": 15, "band_gap_eV": 3.31, "magnetic_order": "antiferromagnetic"}, "notes_on_the_results": {"notes": ["The remaining notes are on the crystal's structure and ground state.", "The lowest calculated mixture of competing phases rests on the fitted energy of Fe, with which that metal's compounds are usually off by 0.1 eV for each of its atoms, and seldom by over 0.3. Alloys and other metal-rich compounds of Fe are left out in r²SCAN+U, and one of them might lower the mixture."]}, "run_times": {"this_property": ["HSE06 single point with band energies (52 atoms, 8 k-points, bands at 4 k-points, spin-polarised): 94 s on 32 vCPUs (AMD EPYC)."]}}